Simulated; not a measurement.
{"material": "amorphous As₈Sb₈Te₈₄", "family": "selector and phase-change alloys", "design": {"base": "Te", "second": "As", "second_percent": 8, "third": "Sb", "third_percent": 8, "fourth": null, "fourth_percent": 0}, "nominal_atomic_percent": {"As": 8.0, "Sb": 8.0, "Te": 84.0}, "method": "One cell of this glass. A learned potential (a NEP) made a melt of about 100 atoms at 1400 K. The DFT code then cooled it on r²SCAN+rVV10's own forces, from 1200 to 300 K at 14 K/ps under 0.3 GPa, at Γ, with large-core PAW datasets, a cutoff of 300 eV, a smearing of 0.15 eV, steps of 12 fs and a loose convergence of the electrons. It then relaxed the atoms and the volume at 0 K, with its usual datasets. One cell's values scatter about the glass's. The load was chosen to bring six trial glasses near their measured densities when a learned potential cooled them. So fast a quench leaves more disorder than a real glass has, and the composition may really crystallise or unmix. The DFT code calculated the cells in r²SCAN+rVV10 at Γ, without spin. A cell counts as relaxed if no force is over 0.15 eV/Å. A learned potential proposes how the ions follow a strain or a field, and directions in which it slides are pinned. That can leave one cell's modulus a fifth too high. The moduli are Voigt's averages, an upper bound. Neighbours are counted within 0.4 Å of the sum of their covalent radii but not across four-membered rings, and their means are over the atoms. The mean bond length averages each kind of bond's median. The formation energy is from the elements' crystals, in the same build and at the same cutoff but on their own k-meshes, with no correction. The electrons' responses are plain r²SCAN's. ε∞ and the Born charges are by perturbation theory, on a shifted 2×2×2 mesh. The spectrum is the DFT code's, of independent electrons on a 2×2×2 mesh, with the empty bands raised by HSE06's shift. Tauc's line is fitted where α is 100,000 to 400,000 per cm. The index is at 1550 nm, from that spectrum alone. The index leaves out the defects' absorption, below the Tauc gap or under 0.25 eV in r²SCAN. A nearly gapless cell's index can be a fifth from the others'. In plain r²SCAN this cell's gap is 0.27 eV at Γ, but 0.16 eV on the spectrum's mesh, so a gap at Γ overstates its band gap.", "check_against_measurements": "None of these values has been checked against measurements.", "atoms_in_the_cell": {"As": 8, "Sb": 8, "Te": 84}, "density_g_per_cm3": 5.661, "youngs_modulus_gpa": null, "mean_coordination": 2.34, "mean_bond_length_angstrom": 2.804, "formation_energy_ev_per_atom": 0.095, "refractive_index": 4.717, "tauc_gap_ev": 0.653, "bulk_modulus_gpa": null, "shear_modulus_gpa": null, "hse06_gap_between_levels_at_gamma_ev": 0.424, "failures": ["It gave no response to a field. Its gap in r²SCAN is under 0.25 eV, at Γ or on a 2×2×2 mesh, which is too narrow for a response to a field."], "structure_relaxed_by_dft": {"cubic_cell_side_angstrom": 15.334, "positions_angstrom": {"As": [[14.71, 5.974, 4.618], [14.708, 6.39, 9.134], [1.087, 11.705, 12.598], [8.965, 7.075, 14.128], [9.562, 0.991, 14.4], [1.45, 14.727, 4.794], [13.457, 1.523, 4.433], [12.036, 4.651, 7.005]], "Sb": [[0.11, 14.514, 9.396], [14.313, 2.725, 11.757], [2.805, 9.087, 4.17], [6.359, 12.811, 6.772], [4.134, 13.622, 11.437], [2.239, 3.947, 1.235], [2.655, 1.902, 13.181], [11.194, 3.867, 9.496]], "Te": [[3.361, 8.142, 1.018], [14.897, 8.43, 13.3], [13.939, 11.493, 13.48], [6.424, 11.869, 2.159], [8.726, 14.412, 7.102], [12.97, 5.53, 10.966], [9.963, 7.46, 10.667], [3.421, 11.882, 4.236], [14.619, 10.909, 0.987], [8.12, 2.486, 8.74], [7.259, 13.765, 4.05], [8.386, 15.264, 9.756], [1.46, 3.96, 10.776], [8.972, 2.18, 3.808], [14.357, 3.732, 3.212], [5.111, 3.923, 6.146], [8.723, 9.72, 13.932], [2.079, 9.156, 7.099], [2.529, 13.172, 8.944], [15.142, 0.795, 6.302], [7.283, 1.031, 12.828], [5.622, 4.682, 9.925], [10.266, 15.239, 2.894], [8.679, 10.602, 7.246], [12.429, 14.291, 12.652], [5.176, 6.534, 2.44], [6.867, 2.329, 1.984], [14.844, 7.228, 2.238], [7.616, 4.514, 11.923], [8.944, 6.601, 1.372], [4.541, 10.666, 13.189], [0.305, 2.446, 15.165], [8.594, 6.03, 7.582], [11.858, 13.226, 8.627], [13.027, 1.704, 9.439], [4.617, 7.184, 10.168], [7.47, 4.959, 5.227], [11.54, 2.185, 6.128], [4.554, 1.18, 10.85], [0.878, 5.929, 13.499], [12.008, 9.249, 9.911], [10.151, 12.723, 12.796], [0.344, 14.993, 2.418], [9.697, 13.222, 0.187], [11.623, 7.485, 1.963], [9.006, 3.513, 15.066], [5.832, 9.265, 15.296], [11.127, 1.465, 12.343], [12.385, 7.413, 14.375], [5.08, 14.553, 0.404], [2.565, 2.21, 3.488], [4.364, 10.552, 8.609], [10.236, 11.23, 4.971], [6.498, 13.729, 13.406], [6.52, 1.473, 6.38], [12.391, 12.9, 5.972], [13.884, 4.906, 14.717], [15.11, 9.646, 3.759], [14.162, 11.992, 9.581], [8.106, 9.799, 2.874], [11.345, 3.715, 1.297], [4.453, 15.091, 7.347], [2.751, 6.451, 7.282], [7.984, 9.306, 11.174], [2.071, 5.877, 4.651], [11.389, 6.056, 4.452], [0.184, 0.039, 12.112], [12.035, 1.098, 0.962], [2.313, 11.051, 14.886], [14.655, 4.445, 7.396], [9.794, 8.079, 5.964], [13.601, 13.176, 2.232], [12.996, 7.896, 7.779], [1.363, 9.461, 11.267], [4.415, 3.355, 14.898], [2.5, 1.996, 9.06], [10.536, 10.883, 1.428], [6.48, 6.294, 13.765], [0.895, 12.208, 5.446], [6.273, 8.511, 8.238], [4.94, 0.678, 3.407], [6.298, 12.402, 10.008], [5.737, 8.339, 4.465], [2.652, 14.678, 14.505]]}}, "notes_on_the_results": {"why_null": "Values of youngs_modulus_gpa, bulk_modulus_gpa and shear_modulus_gpa that aren't known to be sound are left out."}, "run_times": ["melt and quench on a learned NEP in LAMMPS, and an anneal on PET-MAD-S 1.6, of which only 4 hot melts are used here, 6 runs (100 atoms): 875 to 1,224 s each on 4 vCPUs (AMD EPYC).", "r²SCAN+rVV10 dynamics in the DFT code, for one of a quench's four stages, 16 runs (100 atoms): 156 to 263 s each on one H100.", "r²SCAN+rVV10 relaxation, 4 runs (100 atoms): 160 to 295 s each on 8 vCPUs (Intel Xeon).", "r²SCAN optical spectrum and HSE06 levels in the DFT code, 4 runs (100 atoms): 235 to 367 s each on 16 vCPUs (Intel Xeon).", "r²SCAN+rVV10 elastic constants in the DFT code, with the ions' moves proposed by the learned potential PET-MAD-S 1.6, 4 runs (100 atoms): 219 to 352 s each on 16 vCPUs (AMD EPYC).", "r²SCAN response to a field in the DFT code, 2 runs (100 atoms): 28 to 38 s each on one H100.", "r²SCAN+rVV10 force constants in the DFT code, along moves proposed by the learned potential PET-MAD-S 1.6, 2 runs (100 atoms): 185 to 186 s each on 16 vCPUs (AMD EPYC, Intel Xeon)."]}